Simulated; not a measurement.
{"formula": "Rb2PbI2Br2", "space_group": "I4/mmm", "property": "refractive index and optical absorption", "method": {"name": "r²SCAN with spin–orbit coupling, by independent particles, with the shift that would give HSE06's gap without the coupling, and without excitons, local fields or phonons", "program": "dft", "known_error": "In our tests it missed 15 measured gaps of compounds of Tl, Pb or Bi by 0.4 eV on average, mostly too low, and eight refractive indices were 4% too high."}, "notes": ["Each transition is smeared by 0.1 eV, which limits how well an onset is placed.", "If this is a halide perovskite, its gap with the coupling is far too narrow: in our tests by 0.5 eV with germanium, and in static cubic cells by 1.1 to 2.1 with tin and 1.5 with lead.", "The remaining notes are on the crystal's structure and ground state.", "Without spin–orbit coupling, the gap in r²SCAN+rVV10 of a halide of Tl or Pb is typically about 10% too narrow.", "With spin–orbit coupling a gap in r²SCAN+rVV10 is usually too narrow, so it needn't be nearer the real one than the gap without."], "caution": "Some of these results are doubtful; see the notes after them.", "structure": {"cell": {"a": 5.818, "c": 18.37}, "sites": [["Rb", "4e", 0, 0, 0.3687], ["Pb", "2a", 0, 0, 0], ["I", "4e", 0, 0, 0.1731], ["Br", "4c", 0, 0.5, 0]], "relaxed_in": "r²SCAN+rVV10", "starting_structure": "a calculated one from the Alexandria database"}, "values": {"refractive_index_at_long_wavelengths": 2.03, "electronic_permittivity": 4.11, "refractive_index_at_589_nm": 2.22, "birefringence_at_long_wavelengths": 0.008, "birefringence_at_589_nm": 0.002, "abbe_number": null, "onset_of_direct_absorption_at_1_per_μm_eV": 1.76, "onset_above_band_gap_eV": 0.0, "onset_of_direct_absorption_at_10_per_μm_eV": 3.02, "direct_absorption_at_589_nm_per_μm": 4.3, "efficiency_of_an_ideal_solar_cell_0.5_μm_thick_by_direct_absorption_percent": 27.2}, "ground_state": {"method": "r²SCAN+rVV10", "program": "dft", "energy_above_hull_meV_per_atom": 49, "magnetic_order": "none"}, "notes_on_the_results": {"notes": ["Every transition is moved up by 0.26 eV, which without the coupling would make the least direct gap 2.63 eV, as in HSE06. The coupling narrows r²SCAN's least direct gap by 0.87 eV, to 1.50 eV, which the shift makes 1.76 eV. It narrows r²SCAN's band gap by 0.87 eV, and the same change turns the 2.63 eV in HSE06 into 1.76 eV.", "The absorption at 589 nm is rough: near that height above the edge, a sum on this k-mesh without the coupling is up to 20% off the converged absorption. The absorption that is given below without the coupling is the converged one.", "Some polarisation reaches 1 per μm at 1.76 eV, and at 2.11 eV all of them do, a spread of 0.35 eV. By axis, it is first reached at 1.76 eV across c and 2.11 eV along c.", "Up to 9 eV, the mean ε₂, smoothed by 0.1 eV, has peaks of 2.4 at 3.2 eV, 4.4 at 4.6 eV, 3.5 at 6.8 eV and 3.5 at 8.3 eV.", "Light of 589 nm lies above the direct gap, so the index there is the real part of a complex one, which we haven't tested and which can change fast with the wavelength. The mean index doesn't rise from 656 nm to 486, where it is 2.21 and 2.15, so it has no Abbe number.", "Sunlight (AM1.5G) offers 20.7 mA/cm² above the band gap of 1.76 eV, of which a film 500 nm thick on a mirror, with no reflection at its front, absorbs 20.2. With only the radiative loss of a perfect absorber with that gap, a film's efficiency would be 27.2%.", "Without the coupling, by the same functional and shift, absorption would reach 1 per μm at 2.63 eV, which is at its band gap of 2.63 eV; the spread between polarisations would be 0.84 eV; the index at 589 nm would be 2.10; a film's efficiency would be 9.9%."]}, "run_times": {"this_property": ["r²SCAN single point, 2 runs (7 atoms): 7 s (32 k-points) and 9 s (147 k-points) on 4 vCPUs (Intel Xeon).", "r²SCAN single point with band energies, 2 runs (7 atoms, 32 k-points): 9 s (bands at 14 k-points) and 12 s (bands at 41 k-points) on 4 vCPUs (Intel Xeon).", "HSE06 single point with band energies (7 atoms, 32 k-points, bands at 1 k-point): 8 s on 16 vCPUs (Intel Xeon).", "r²SCAN+SOC single point with band energies (7 atoms, 32 k-points, with a search for the band edges over many further k-points): 9 s on 16 vCPUs (Intel Xeon).", "r²SCAN+SOC single point with independent-particle optics (7 atoms, 64 k-points, 4,096-point k-mesh for the optics, 184 bands): 5.2 min on 16 vCPUs (Intel Xeon).", "r²SCAN single point with independent-particle optics (7 atoms, 64 k-points, 4,096-point k-mesh for the optics, 92 bands): 47 s on 16 vCPUs (Intel Xeon).", "r²SCAN single point with independent-particle optics (7 atoms, 75 k-points, 92 bands, k·p interpolation between the k-points): 32 s on 4 vCPUs (Intel Xeon).", "Together these used 1.8 vCPU-hours."]}}